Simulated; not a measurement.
{"formula": "CsVBr3", "space_group": "P6_3/mmc", "property": "band gap", "method": {"name": "HSE06, without phonons or spin–orbit coupling", "program": "dft", "known_error": "In our tests on 44 magnetic insulators of 3d metals, HSE06 missed the measured gap, mostly an edge of absorption, by 0.7 eV on average, and was usually too wide."}, "notes": ["Whether the gap is direct is judged in the zone of the magnetic cell, which is twice as large as the crystal's primitive cell and folds its bands.", "Excitations within a partly filled d shell can absorb light far below this gap.", "The remaining notes are on the crystal's structure and ground state.", "r²SCAN+U+rVV10 can choose the wrong magnetic order, or give one to a crystal that really has none."], "structure": {"cell": {"a": 7.534, "c": 6.305}, "sites": [["Cs", "2c", "1/3", "2/3", 0.25], ["V", "2a", 0, 0, 0], ["Br", "6h", 0.8374, 0.6748, 0.25]], "relaxed_in": "r²SCAN+U+rVV10 (U = 1 eV on V)", "starting_structure": "a measured one from the Crystallography Open Database"}, "values": {"band_gap_eV": 4.09, "gap_type": "indirect", "least_direct_gap_eV": 4.17, "sizes_of_the_largest_moments_within_atomic_spheres_μB": {"V": 2.55}}, "measured": ["Measured: ordered moment 1.8 μB (CsNiCl3 type, for V, extrapolated to 0 K, neutron diffraction).", "Measured: ordered moment 1.87 μB (CsNiCl3 type, for V, neutron diffraction).", "Measured: ordered moment 1.87 μB (for V, neutron diffraction)."], "ground_state": {"method": "r²SCAN+U+rVV10", "program": "dft", "energy_above_hull_meV_per_atom": 0, "band_gap_eV": 3.13, "magnetic_order": "antiferromagnetic"}, "run_times": {"this_property": ["HSE06 single point with band energies (20 atoms, 8 k-points, bands at 7 k-points, spin-polarised): 48 s on 16 vCPUs (AMD EPYC)."]}}